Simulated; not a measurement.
{"formula": "KIn3Cl6", "space_group": "P2_1/c", "property": "spin–orbit splittings at the band edges", "method": {"name": "r²SCAN with spin–orbit coupling", "program": "dft", "known_error": "In our tests on 11 semiconductors with no atom heavier than tellurium, r²SCAN's split-off energies were typically 5% under the measured ones (in Carrier and Wei, arXiv:cond-mat/0403409), while its gaps are usually too narrow, and its spin splittings have had only one test against measurement (Sakano et al., arXiv:1205.3005)."}, "notes": ["The bands, and so the gap, were made self-consistent with spin–orbit coupling, with no atom moved.", "The crystal has an inversion, which with time reversal keeps every level twofold, so no band's spins are split.", "Coordinates of k are in the reciprocal axes of the conventional cell.", "The remaining notes are on the crystal's structure and ground state.", "The gap of a halide in r²SCAN+rVV10 is typically 25 to 35% too narrow, by our tests."], "values": {"r²SCAN_gap_without_the_coupling_eV": 2.98, "r²SCAN_gap_with_the_coupling_eV": 2.97, "valence_top_at": "near k = (0.29, 0, −0.08)", "conduction_bottom_at": "zone-boundary point k = (0.5, 0.5, −0.5)", "valence_spin_splitting_meV": 0, "valence_spin_splitting_coefficient_α_eV_Å": 0, "conduction_spin_splitting_meV": 0, "conduction_spin_splitting_coefficient_α_eV_Å": 0}, "structure": {"cell": {"a": 6.806, "b": 8.222, "c": 11.889, "beta": 119.64}, "sites": [["K", "2a", 0, 0, 0], ["In", "2d", 0.5, 0, 0.5], ["In", "4e", 0.1974, 0.0796, 0.7375], ["Cl", "4e", 0.1551, 0.1545, 0.4726], ["Cl", "4e", 0.2779, 0.7399, 0.4279], ["Cl", "4e", 0.3979, 0.0653, 0.2689]], "relaxed_in": "r²SCAN+rVV10", "starting_structure": "a calculated one from the Alexandria database"}, "ground_state": {"method": "r²SCAN+rVV10", "program": "dft", "energy_above_hull_meV_per_atom": 29, "magnetic_order": "none"}, "notes_on_the_results": {"notes": ["Without the coupling, neither edge is a threefold level that lies clear of the other bands, so no split-off energy is given."]}, "run_times": {"this_property": ["r²SCAN single point (20 atoms, 24 k-points): 19 s on 4 vCPUs (Intel Xeon).", "r²SCAN single point (20 atoms, 72 k-points): 8 s on 16 vCPUs (AMD EPYC).", "r²SCAN single point with band energies, 2 runs (20 atoms, 24 k-points): 8 s (bands at 34 k-points) and 11 s (bands at 53 k-points) on 16 vCPUs (AMD EPYC).", "r²SCAN+SOC single point with band energies (20 atoms, 24 k-points, with a search for the band edges over many further k-points): 20 s on 16 vCPUs (AMD EPYC).", "Together these used 14 vCPU-minutes."]}}